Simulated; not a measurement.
{"formula": "LuTaO4", "space_group": "I4_1/a", "property": "point defect", "of": {"defect": "Mg on Lu's site"}, "method": {"name": "DD-RSH-CAM supercell at one k-point, with the atoms held where r²SCAN left them after a search in PBEsol, and corrected for its size", "program": "VASP 6.6.1, with our DFT code for the band gap and the permittivities, and pydefect 0.10.1 for the correction", "known_error": "Four deep acceptors' levels were 0.4 to 1.2 eV deeper than measured."}, "notes": ["Charges from +1 to −1 were calculated, in a supercell of 60 atoms whose images lie 9.7 Å apart. There, at one mean-value k-point, away from Γ, VASP relaxed ten defect structures with PBEsol, and then, with r²SCAN, the best at each charge that the defect held. A relaxation stops, often at its first step in the second functional, once it is predicted to gain under 4 meV more in the first or 8 meV in the second, and that gain is counted. One that runs out of steps may have up to 50 meV left. The size correction (after Kumagai and Oba) uses a static permittivity of 16 to 25 by axis.", "This Mg has no valence electron left to give once the defect's charge is −1, so at +1 the further holes are on the host's atoms. Only the nearest neighbours are listed, so longer bonds may be left out.", "The remaining notes are on the crystal's structure and ground state.", "In a wide-gap oxide of Ti, V, Nb, Ta, Mo or W, the gap in r²SCAN is typically 0 to 15% below the measured edge of absorption, by our tests."], "caution": "Some of these results are doubtful; see the notes after them.", "values": {"host_band_gap_eV": 7.23, "stable_charges": [1, -1], "transition_levels": [{"charges": "+1/-1", "above_valence_band_eV": 1.91, "below_conduction_band_eV": 5.33}]}, "structure": {"origin_choice": 2, "cell": {"a": 5.134, "c": 10.794}, "sites": [["Lu", "4a", 0, 0.25, 0.125], ["Ta", "4b", 0, 0.25, 0.625], ["O", "16f", 0.1848, 0.0007, 0.2834]], "relaxed_in": "r²SCAN", "starting_structure": "a guess, made by putting other elements into another crystal's structure, and relaxing or resizing it with learned potentials"}, "ground_state": {"method": "r²SCAN", "program": "our DFT code", "energy_above_hull_meV_per_atom": 14, "magnetic_order": "none"}, "notes_on_the_results": {"notes": ["VASP then ran DD-RSH-CAM on three of the defect's structures and on the perfect cell, with the atoms held. Those are the states that were stable in r²SCAN or might become so, and the hybrid hasn't tested any other charge. The valence-band top is the perfect cell's highest level, moved by r²SCAN's step from its k-point to the true top, and the gap of 7.2 eV is DD-RSH-CAM's by our DFT code. These values leave out spin–orbit coupling, which narrows the ground state's gap by 0.05 eV. DD-RSH-CAM's share of exact exchange falls from 100% at short range to 23% at long range, which is the inverse of the crystal's electronic permittivity, and is half way between at 0.3 Å. Where a band edge is made of d levels whose shell isn't full, DD-RSH-CAM's gap can be far too wide: by 1 to 3 eV in the monoxides from MnO to NiO (Liu et al., 2020, J. Phys.: Condens. Matter 32, 015502). In our tests it is 0.7 eV too wide in TiO₂, whose shell is empty, and in LiCoO₂, whose cobalt has no moment, it is 6.5 eV where HSE06 gives 4.2.", "As the Fermi level rises through the gap, the defect's charge goes from +1 to −1. (+1/−1) lies 1.91 eV above the valence-band top and 5.33 eV below the conduction-band bottom. It takes more than one electron at once (negative U), and there the charge 0 lies 0.54 eV higher.", "Counting from the valence-band top, the study from r²SCAN's energies, in HSE06's gap of 6.0 eV, has (+1/−1) at 1.01 eV. That puts (+1/−1) 5.00 eV below HSE06's conduction-band bottom.", "At a charge of −1, it has 8 O at 2.26 to 2.37 Å, where Lu had 8 O at 2.29 to 2.34 Å. At a charge of +1, it has 6 O at 2.08 to 2.24 Å, where Lu had 8 O at 2.29 to 2.34 Å (of which 2 O are now 2.55 to 2.81 Å away), and lies 0.4 Å off the site, and one O atom has moved 1.1 Å off its site, and two O have formed a bond of 1.49 Å.", "At a charge of +1, DD-RSH-CAM leaves a force of 1.6 eV/Å, net of any in the perfect cell, on an atom, so that state might gain up to some tenths of an eV by relaxing.", "The remaining notes are on the crystal's structure and ground state.", "The crystal lies 14 meV per atom above another structure of this formula, one from the Materials Project in space group P2/c."]}, "run_times": {"this_property": ["Our DFT code, r²SCAN DFPT permittivity and Born charges with their ground state (12 atoms, 75 k-points, further k-points of its own for the field's response): 7 s on 16 vCPUs (AMD EPYC).", "Our DFT code, RPA@r²SCAN dielectric matrix at one q-point with its ground state (12 atoms, 9 k-points, 1,277 empty bands, 150 eV screening cutoff): 27 s on 16 vCPUs (Intel Xeon).", "Our DFT code, DD-RSH-CAM single point (12 atoms, 32 k-points): 13 s on 16 vCPUs (AMD EPYC).", "Our DFT code, DD-RSH-CAM's screened stand-in single point with band energies (12 atoms, 32 k-points, bands at 2 k-points): 28 s on 16 vCPUs (Intel Xeon).", "Our DFT code, r²SCAN single point (12 atoms, 75 k-points): 9 s on 4 vCPUs (Intel Xeon).", "Our DFT code, HSE06 single point with band energies (12 atoms, 32 k-points, bands at 2 k-points): 15 s on 16 vCPUs (AMD EPYC).", "Our DFT code, r²SCAN single point with band energies (12 atoms, 128 k-points, bands at 4 k-points): 12 s on 4 vCPUs (Intel Xeon).", "Our DFT code, r²SCAN DFPT Γ-point phonons, permittivity and Born charges with their ground state (12 atoms, 75 k-points, further k-points of its own for the field's response): 17 s on 16 vCPUs (AMD EPYC).", "pydefect, finite-size charge corrections, 20 runs: 2 to 3 s each on 4 vCPUs, summing to 47 s.", "Its runs, timed or not, include those on the perfect crystal, and the semilocal search for the defect's structures."]}}